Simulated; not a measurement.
{"property": "adsorption energy beyond DFT", "adsorbate": "EtOH", "adsorbate_name": "ethanol", "adsorbate_formula": "C2H6O", "surface": "α-quartz SiO₂(0001) with 9.7 geminal silanols per nm²", "series": ["Adsorption of water and the alcohols, ROH, on α-quartz SiO₂(0001) with 9.7 geminal silanols per nm², changing the group R", "Adsorption of ethyl compounds, EtX, on α-quartz SiO₂(0001) with 9.7 geminal silanols per nm², changing the head group X", "Adsorption of EtOH on hydroxylated SiO₂, changing its form and face", "Adsorption of EtOH on α-quartz SiO₂(0001), changing how the surface is ended"], "definition": "The energy of the slab with one adsorbate, less those of the relaxed clean slab and the free adsorbate, so that a negative one means binding. It has no zero-point, thermal or spin–orbit term.", "slab": "The slab was cut from the bulk crystal, with five planes of Si. Its lowest layers are held at the bulk's places, and their cut bonds are capped with OH. Its top was annealed with the learned potential PET-MAD-S 1.6, and r²SCAN+rVV10 then chose among several forms. Its cell has 35 Si, 84 O and 28 H, and one adsorbate on one side, which is 0.70 per nm².", "structures": "A value beyond DFT is from single points on r²SCAN+rVV10's lattice and structures, and not at its own minimum. The structure with the adsorbate is the lowest found in which it stays whole, from poses that learned potentials proposed. No atom of it is within bonding distance of the surface. It donates 1 hydrogen bond and accepts 1 hydrogen bond.", "methods": {"RPA": "Exact exchange and the RPA's correlation on PBEsol's orbitals, with PAW, cutoffs of 570 eV for the orbitals and 200 eV for the response, and the DFT code's own corrections for that cutoff and for the mesh. It takes the whole slab, without spin, in a cell 24 Å high, with the Γ point, and the free adsorbate in a box. rSE adds renormalised single excitations.", "CCSD(T)-corrected": "The slab's value in RPA+rSE, plus CCSD(T)'s less RPA+rSE's on the slab's atoms that lie round the adsorbate, which are cut alike from the clean slab. With H on their 13 cut bonds they make a cluster of 5 separate pieces, H8O6Si3, H6O4Si2, H4OSi and 2 × H2O. CCSD(T) is MP2, extrapolated from triple- and quadruple-zeta sets with half of the counterpoise correction, plus its difference from MP2 in the smaller set, with frozen cores, frozen natural orbitals and a tolerance of 1 meV. The sets are correlation-consistent, with diffuse functions on O. The cluster's RPA is extrapolated like its MP2, and its functionals take the larger set.", "the functionals": "Plane-wave PAW DFT, with a dipole correction and Gaussian smearing of 0.01 eV, extrapolated to none. r²SCAN+rVV10 relaxed the slabs at a cutoff of 570 eV with the Γ point. rev-vdW-DF2, RPBE-D3, HSE06-D3 and ωB97M-V are self-consistent single points on those structures, at 510 eV (570 for ωB97M-V). D3 is the dftd3 library's, with zero damping for RPBE and Becke–Johnson damping for HSE06. The free adsorbate is in a box, at Γ, relaxed from a conformer that the learned potential OrbMol chose. The DFT code's cutoffs are the middle of a smooth edge, and its single points have its search for lower electronic states. The slab's runs have no spin, and that with the adsorbate was tested for a magnetic state."}, "known_errors": {"beyond DFT": "Against 14 measured energies of small molecules on hydroxylated silica, CCSD(T)-corrected erred by 0.43 eV (79%) on average, nearly all by binding too strongly, which missed our marks; r²SCAN+rVV10 erred by 0.51 eV (95%) in the same cases. All but one set a powder against the best site of one patch of glass, which is a hollow or a strained Si. In tests of convergence alone, a finer mesh or a higher response cutoff moved the RPA by 0.01 eV (1%) on average. A larger cluster moved the corrected value by 0.01 eV (1%). It also keeps the difference between RPA+rSE in plane waves and in Gaussians, which was 0.02 eV (2%) on average and 0.09 eV at most.", "the functionals": "Against 14 measured energies of small molecules on hydroxylated silica, r²SCAN+rVV10 failed our check. It missed them by 0.51 eV on average (95% of their mean), mostly binding too strongly, and changes between like cases by 0.30 eV (326%). The other methods' errors in the energies were 83% in rev-vdW-DF2, 78% in RPBE-D3, 101% in HSE06-D3 and 93% in ωB97M-V. All but one of those cases set a powder against the best site of a small patch of glass, which has deep hollows and strained Si. They leave out additions across a Si–O bond, by a rule made after the first results. On quartz, the one crystal, r²SCAN+rVV10's error was 5%. In 76 adsorptions of molecules on silicon and, less often, its oxide and nitride, mostly weak ones, the mean differences from our values corrected to CCSD(T) were 8% (0.05 eV) for r²SCAN+rVV10, 10% for rev-vdW-DF2, 12% for ωB97M-V, 15% for RPBE-D3 and 17% for HSE06-D3. In 70 random cases, two searches that were at least as thorough as this one differed by over 0.05 eV in five (by up to 1.2 eV, or about 50%), and in a sixth only one of them found a minimum with the molecule whole. So a lower structure is missed in a few per cent or more. In 25 cases, 1.3 to 2 times the area moved the energy by 0.02 eV on average (1%), and 0.19 at most. In 27 cases on nine crystalline faces, a slab half as thick again moved it by 0.01 eV on average (1%) and 0.08 at most, but on rutile TiO₂(110) the thickness moved it by up to 0.3 eV (12%)."}, "adsorption_energy_eV": {"CCSD(T)-corrected": -0.59, "RPA+rSE": -0.64, "RPA": -0.5, "r²SCAN+rVV10": -0.7, "rev-vdW-DF2": -0.66, "RPBE-D3": -0.55, "HSE06-D3": -0.68, "ωB97M-V": -0.61}, "agreement": "All the methods agree on the sign.", "by_how_much_each_binds_more_than_that_CCSD(T)_value_percent": {"RPA+rSE": 8, "RPA": -15, "r²SCAN+rVV10": 19, "rev-vdW-DF2": 12, "RPBE-D3": -7, "HSE06-D3": 15, "ωB97M-V": 3}, "parts_of_RPA+rSE_eV": {"without_correlation": 0.26, "RPA_correlation": -0.76, "single_excitations": -0.14}, "the_cluster": {"adsorption_energy_on_it_alone_eV": {"r²SCAN+rVV10": -0.39, "ωB97M-V": -0.3, "Hartree–Fock": 0.26, "MP2": -0.3, "RPA": -0.21, "RPA+rSE": -0.34, "CCSD(T)": -0.29}, "the_slab's_CCSD(T)_value_with_r²SCAN+rVV10_in_place_of_RPA+rSE_eV": -0.61, "whole_counterpoise_correction_of_extrapolated_MP2_eV": 0.016, "largest_T1_diagnostic": 0.012, "structure": {"about": "In Å, with z along the outward normal. The cluster's last 13 H are its caps.", "adsorbate": ["C 0.00 0.00 0.00", "C -1.21 0.11 -0.89", "O -1.46 1.50 -1.15", "H -0.18 0.51 0.95", "H 0.87 0.45 -0.48", "H 0.23 -1.05 0.20", "H -1.04 -0.42 -1.84", "H -2.09 -0.33 -0.43", "H -2.25 1.58 -1.73"], "cluster": ["Si -1.12 0.02 -5.69", "Si -2.06 4.70 -5.70", "O -4.72 2.71 -5.26", "O -0.08 1.11 -5.12", "O -1.61 -0.84 -4.40", "O -2.53 3.84 -4.41", "Si -2.85 -1.77 -3.95", "Si -3.85 3.04 -3.94", "Si 1.78 -3.34 -3.94", "Si 0.94 1.45 -3.89", "O -3.83 -0.91 -2.96", "O -4.73 4.04 -2.98", "O 0.84 -2.44 -2.94", "O 0.24 2.43 -2.82", "O 4.55 0.72 -2.92", "H -4.78 -1.15 -2.98", "H -5.68 3.83 -2.94", "H -0.11 -2.64 -2.96", "H -0.40 2.08 -2.13", "H 3.60 0.51 -2.93", "O -3.36 1.74 -3.13", "O 1.64 0.15 -3.21", "O 0.74 4.99 -3.18", "O -2.10 -3.01 -3.22", "H -3.73 0.83 -3.17", "H 1.23 -0.72 -3.07", "H 0.41 4.08 -2.99", "H -2.50 -3.88 -3.05", "H -0.45 -0.84 -6.70", "H -2.31 0.63 -6.33", "H -1.41 3.87 -6.74", "H -3.24 5.36 -6.31", "H -1.07 5.70 -5.21", "H -5.33 2.03 -5.56", "H -3.65 -2.11 -5.16", "H 0.95 -3.67 -5.12", "H 2.92 -2.50 -4.39", "H 2.46 -4.48 -3.27", "H 2.10 2.20 -4.45", "H 5.09 0.20 -3.52", "H 0.27 5.71 -3.62"]}}, "run_times": ["r²SCAN+rVV10 and ωB97M-V on capped clusters or the free adsorbate, in a quadruple-zeta basis, in the DFT code (50 atoms): 11 s on one H200.", "r²SCAN+rVV10 and ωB97M-V on capped clusters or the free adsorbate, in a quadruple-zeta basis, in the DFT code (9 atoms): 3 s on 16 vCPUs (AMD EPYC).", "MP2 on capped clusters or the adsorbate, in triple- and quadruple-zeta bases, in the DFT code (50 atoms): 145 s on one H200.", "MP2 on capped clusters or the adsorbate, in triple- and quadruple-zeta bases, in the DFT code (9 atoms): 4 s on 16 vCPUs (AMD EPYC).", "the RPA on PBEsol's orbitals, for capped clusters or the adsorbate, in triple- and quadruple-zeta bases, in the DFT code (50 atoms): 172 s on one H100.", "the RPA on PBEsol's orbitals, for capped clusters or the adsorbate, in triple- and quadruple-zeta bases, in the DFT code (9 atoms): 5 s on 16 vCPUs (AMD EPYC).", "CCSD(T) on capped clusters or the free adsorbate, in a triple-zeta basis, in the DFT code (50 atoms): 43 s on one H200.", "CCSD(T) on capped clusters or the free adsorbate, in a triple-zeta basis, in the DFT code (9 atoms): 4 s on 16 vCPUs (AMD EPYC).", "the RPA on PBEsol's orbitals, in the DFT code (156 atoms): 75 s on one H200.", "the RPA on PBEsol's orbitals, in the DFT code (147 atoms): 77 s on one H100.", "the RPA on PBEsol's orbitals, for the free adsorbate, in the DFT code (9 atoms): 27 s on one H100."]}